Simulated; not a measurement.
{"formula": "Sc6Co5Zn", "space_group": "Immm", "property": "magnetic ground state among collinear orders", "method": {"name": "r²SCAN", "program": "dft", "known_error": "On metals of V to Ni other than oxides and halides in our tests, it told rightly whether a magnet has a net moment or is an antiferromagnet in 82 of 96, made strong magnets' net moments 14% too large on average, and gave moments to 13 of 22 that have no magnetic order. Its competing phases and elements may have used any of our builds. Put on one zero, their energies agreed within 0.13 meV per atom in nine of ten, but about one magnetic run in fifty ended in another state."}, "notes": ["The moments are spins alone, and a site's is that within a sphere whose radius is about 0.4 of its atom's shortest bond.", "A label such as Sc1 counts that element's sites, in the structure's order.", "The polarisation is averaged over about 0.1 eV.", "Moments that are too large can reverse the polarisation's sign, as they do in iron.", "r²SCAN puts the magnetic metals Cr, Fe and Co too low in energy beside many of their compounds, so one that has been made can seem unstable, most of all where that element is among its competing phases.", "In our tests r²SCAN made most magnetic metals' net moments too large, a few by over half. A weak moment can be several times too large, and even a large one may not be real."], "caution": "Some of these results are doubtful; see the notes after them.", "values": {"magnetic_order": "ferromagnetic", "kind_of_order_is_decided_in_this_method": true, "net_moment_μB_per_formula_unit": 2.44, "magnetisation_T": 0.15, "site_moments_μB": {"Sc1": -0.29, "Sc2": -0.31, "Co1": 1.3, "Co2": 1.3, "Co3": 1.38, "Zn": -0.09}, "spin_polarisation_at_fermi_level_percent": 25, "list_of_orders": [{"order": "parallel spins", "energy_meV_per_magnetic_atom": 0}, {"order": "spins opposed in none of the Co1–Co2 pairs at 3.18 Å, 1/4 of the Co2–Co3 pairs at 3.21 Å and all of the Co3–Co3 pairs at 4.42 Å", "energy_meV_per_magnetic_atom": 34}, {"order": "spins opposed in none of the Co1–Co2 pairs at 3.18 Å, 1/4 of the Co2–Co3 pairs at 3.21 Å and none of the Co3–Co3 pairs at 4.42 Å", "energy_meV_per_magnetic_atom": 46}, {"order": "spins opposed in all of the Co1–Co2 pairs at 3.18 Å, half of the Co2–Co3 pairs at 3.21 Å and none of the Co3–Co3 pairs at 4.42 Å", "energy_meV_per_magnetic_atom": 100}]}, "structure": {"cell": {"a": 4.503, "b": 6.409, "c": 13.467}, "sites": [["Sc", "4g", 0, 0.2354, 0], ["Sc", "8l", 0, 0.2573, 0.3285], ["Co", "2b", 0, 0.5, 0.5], ["Co", "4i", 0, 0, 0.1664], ["Co", "4j", 0.5, 0, 0.3361], ["Zn", "2c", 0.5, 0.5, 0]], "relaxed_in": "r²SCAN", "starting_structure": "a calculated one from the Alexandria database"}, "ground_state": {"method": "r²SCAN", "program": "dft", "energy_above_hull_meV_per_atom": 17}, "notes_on_the_results": {"notes": ["By their coarse meshes of k-points, the list's energies can be several meV off.", "The opposed moments on Sc are too small to count in the order's name, and over 0.5 μB they would make it ferrimagnetic.", "This is the lowest state found from 25 collinear starts. The list's distances and energies, per Co, are from rougher runs with fewer k-points, on the structure relaxed from parallel spins. With the two compared states relaxed and with the full k-points, the best other state lies 24 meV per Co higher. The list leaves out further states, from +50 up.", "The best other state, which lay at +34 meV per Co in the rougher runs, has relaxed into a structure that differs from the ground state's by a strain of up to 1.7% and shifts of up to 0.04 Å. A start with parallel spins that is relaxed from there reaches no clearly lower form."]}}